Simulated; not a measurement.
{"formula": "VC", "space_group": "Fm-3m", "property": "plasma frequency and Fermi velocity", "method": {"name": "r²SCAN", "program": "The DFT code and BoltzTraP2 26.3.1", "known_error": "In our tests on 28 metals, its plasma frequencies missed the measured ones by 13% in the median and were mostly too high, most of all in the magnets Fe and FeSn, at 1.7 and 2.6 times the measured."}, "notes": ["BoltzTraP2 interpolated the bands from 328 irreducible k-points. The sums over the Fermi surface are at 300 K, without spin–orbit coupling. The plasma frequency is Drude's, unscreened. All electrons are taken to have one mean free path λ, which isn't calculated. Correlations that make electrons heavier are left out."], "values": {"plasma_frequency_eV": 6.31, "rms_fermi_velocity_1e5_m_per_s": 5.02, "resistivity_times_mean_free_path_1e-16_ohm_m2": 6.36}, "structure": {"cell": {"a": 4.144}, "sites": [["V", "4a", 0, 0, 0], ["C", "4b", 0.5, 0.5, 0.5]], "relaxed_in": "r²SCAN", "starting_structure": "a calculated one from the Alexandria database"}, "ground_state": {"method": "r²SCAN", "program": "dft", "energy_above_hull_meV_per_atom": 72, "magnetic_order": "none"}, "notes_on_the_results": {"notes": ["On their own k-mesh, these sums have 0.54 states per eV and atom at the Fermi level."]}, "run_times": {"this_property": ["r²SCAN single point with band energies, 3 runs (2 atoms, 13×13×13 k-mesh): from 4 s (bands at 320 k-points) to 6 s (bands at 328 k-points) on 4 vCPUs, summing to 15 s.", "BoltzTraP2, band interpolation and Boltzmann transport, 2 runs (2 atoms, 2 bands): 8 s (145 irreducible k-points) and 10 s (328 irreducible k-points) on 4 vCPUs (Intel Xeon).", "Together these used 2.2 vCPU-minutes."]}}